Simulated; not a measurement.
{"formula": "Mo8Fe", "space_group": "I4/mmm", "property": "orbital make-up of the electronic states", "method": {"name": "r²SCAN, with Löwdin's projections of the states", "program": "our DFT code", "known_error": "In our tests on 61 crystals, our DFT code and VASP agreed within 0.05 eV on a centre and 1 point on a share nine times in ten, but another choice of orbitals often changes a share by 10 to 60% of itself, and typically moves a centre by 0.1 eV, or by 0.3 for an early metal's d and 0.7 for a metal's p."}, "notes": ["Our DFT code projects the states on free atoms' orbitals, made orthogonal by Löwdin's method, and our own script averages over energy, so counts and shares are approximate.", "A shell's centre is the mean energy of the middle 80% of its filled states, over all its element's atoms, and its marks are the means around their 10% and 90% points. Its count includes its share of the bonds, so a formally empty shell has one too.", "Energies are from the Fermi level, and states are counted down to −12 eV, or −17 for Mo 4d. A shell may have gaps between its marks, so its centre is a mean and needn't be a level. Weight in a distant band can pull a mark far out, and the centre too.", "Densities of states are of both spins, and are converged to about 5%, except beside narrow peaks and in dips. Those at the Fermi level are averaged over about 0.1 eV, so beside a steep edge they take in its tail.", "The rest of the states lies in shells that aren't named, such as most elements' outer s, or in no orbital, as between the atoms. Most metals' empty p shells aren't projected on, so their neighbours' counts and shares take in part of that weight.", "The remaining notes are on the crystal's structure and ground state.", "r²SCAN puts the magnetic metals Cr, Fe and Co too low in energy beside many of their compounds, so one that has been made can seem unstable, most of all where that element is among its competing phases.", "r²SCAN can give a metal moments that are too large, or that the real one lacks, and can choose the wrong order."], "values": {"filled_shells": {"Mo 4d": {"electrons_per_atom": 5.2, "centre_eV": -2.85, "lower_mark_eV": -4.7, "upper_mark_eV": -0.9}, "Fe 3d": {"electrons_per_atom": 6.5, "centre_eV": -3.16, "lower_mark_eV": -4.7, "upper_mark_eV": -1.0}}, "states_at_the_fermi_level_per_eV_per_atom": 0.51, "mean_states_per_eV_per_atom_in_ranges_from_the_fermi_level": {"−1.5 to 0 eV": 0.77, "−0.3 to 0 eV": 0.44, "0 to 0.3 eV": 0.62, "0 to 1.5 eV": 0.9}, "shares_at_the_fermi_level_percent": {"Mo 4d": 79, "Fe 3d": 7, "the rest": 15}, "states_at_the_fermi_level_per_eV_per_atom_of_its_element": {"Mo 4d": 0.45, "Fe 3d": 0.3}}, "structure": {"cell": {"a": 9.352, "c": 3.148}, "sites": [["Mo", "8h", 0.3346, 0.3346, 0], ["Mo", "8i", 0.3304, 0, 0], ["Fe", "2a", 0, 0, 0]], "relaxed_in": "r²SCAN", "starting_structure": "a calculated one from the Alexandria database"}, "ground_state": {"method": "r²SCAN", "program": "our DFT code", "energy_above_hull_meV_per_atom": 71, "magnetic_order": "antiferromagnetic"}, "notes_on_the_results": {"notes": ["Within 1.5 eV of the Fermi level the density of states, per eV and atom and averaged over about 0.1 eV, is highest (1.21) at the lower end of that range. Within 1.5 eV of the Fermi level it is lowest (0.42) at −0.15 eV."]}, "run_times": {"this_property": ["Our DFT code, r²SCAN single point with density of states (18 atoms, 176 k-points, 1,029-point k-mesh for the density of states, spin-polarised): 71 s on 16 vCPUs (Intel Xeon)."]}}